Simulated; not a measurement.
{"formula": "Al2SnO4F2", "space_group": "Pnma", "property": "phonon spectrum", "method": {"name": "harmonic phonons by finite displacements in r²SCAN", "program": "The DFT code for the forces and phonopy 4.13 for the interpolation, with our own scripts for the force constants and sums", "known_error": "In our tests of r²SCAN on insulators without moments, the highest optical frequency at Γ, without any longitudinal shift, was typically 1.3% from the measured one (91 crystals) and the entropy at 298 K 1.2% (62), with nine in ten within about 6 and 4%, but one soft polar mode was 30% too low."}, "notes": ["The force constants are from frozen waves at 8 distinct wavevectors, on a superlattice that is at least 9 Å across.", "The LO–TO splitting is from Born charges and ε∞ found by perturbation theory with r²SCAN.", "The optical frequencies at Γ are without the shift of the longitudinal modes.", "On a superlattice under 10 Å across the displacements may be off by 5% or more, since it has few of the long waves on which they rest.", "The sums over the modes are given whether or not the crystal survives to each temperature, and leave out anharmonicity and thermal expansion.", "An instability between the calculated wavevectors could be missed, as could a weak one to a uniform strain.", "The Debye temperature is that of a Debye spectrum with the same mean frequency, and can lie far from the usual one, which rests on the sound waves.", "The dispersion's lines are in the reciprocal axes of the conventional cell, and run from Γ up to the wave that doubles the primitive cell. A point with * is interpolated, which is least sure for the lowest branches, and can make a real mode imaginary. At ζ = 0 the longitudinal modes have their shift for that direction. On a superlattice under 10 Å across, a low mode with * can be off by half or more, as one was in our test of HfVGe. Only the lowest and the highest modes are listed, and … stands for the rest.", "Wavevectors q are in the reciprocal axes of the conventional cell.", "The values leave out spin–orbit coupling.", "The remaining notes are on the crystal's structure and ground state.", "The gap in r²SCAN is typically 20 to 30% too narrow, by our tests."], "values": {"has_imaginary_modes": false, "highest_frequency_cm-1": 873, "optical_frequencies_at_gamma_cm-1": [95, 95, 112, 126, 126, 128, 136, 147, 148, 153, 156, 166, 170, 172, 181, 194, 198, 199, 209, 215, 228, 239, 240, 248, 254, 254, 256, 260, 265, 274, 277, 289, 290, 294, 294, 298, 299, 311, 327, 332, 336, 342, 351, 354, 363, 377, 382, 386, 387, 391, 391, 394, 399, 401, 413, 423, 423, 424, 436, 437, 459, 461, 461, 461, 476, 481, 485, 496, 498, 514, 515, 516, 518, 522, 523, 524, 551, 556, 556, 565, 565, 573, 591, 609, 614, 632, 660, 662, 671, 690, 696, 706, 710, 711, 770, 786, 808, 828, 840, 840, 845, 846, 846, 848, 854], "highest_longitudinal_frequency_at_gamma_cm-1": 873, "frequencies_at_zone_boundary_cm-1": {"q = (1/2, 0, 0)": [59, 59, 66, 66, 106, 106, 130, 130, 132, 132, 141, 141, 145, 145, 176, 176, 177, 177, 200, 200, 207, 207, 220, 220, 232, 232, 239, 239, 250, 250, 256, 256, 277, 277, 298, 298, 299, 299, 304, 304, 328, 328, 340, 340, 341, 341, 366, 366, 370, 370, 376, 376, 396, 396, 399, 399, 422, 422, 426, 426, 431, 431, 443, 443, 448, 448, 475, 475, 499, 499, 501, 501, 508, 508, 516, 516, 534, 534, 549, 549, 554, 554, 556, 556, 586, 586, 620, 620, 651, 651, 667, 667, 700, 700, 708, 708, 793, 793, 798, 798, 836, 836, 844, 844, 846, 846, 853, 853], "q = (0, 1/2, 0)": [69, 69, 72, 72, 103, 103, 116, 116, 130, 130, 151, 151, 164, 164, 166, 166, 181, 181, 183, 183, 212, 212, 220, 220, 234, 234, 250, 250, 253, 253, 268, 268, 274, 274, 286, 286, 297, 297, 319, 319, 327, 327, 332, 332, 346, 346, 353, 353, 365, 365, 377, 377, 386, 386, 398, 398, 408, 408, 427, 427, 443, 443, 463, 463, 464, 464, 471, 471, 480, 480, 489, 489, 518, 518, 520, 520, 522, 522, 534, 534, 558, 558, 568, 568, 606, 606, 612, 612, 656, 656, 661, 661, 693, 693, 707, 707, 788, 788, 818, 818, 840, 840, 840, 840, 847, 847, 848, 848], "q = (1/2, 1/2, 0)": [77, 77, 77, 77, 115, 115, 115, 115, 139, 139, 139, 139, 170, 170, 170, 170, 177, 177, 177, 177, 206, 206, 206, 206, 236, 236, 236, 236, 261, 261, 261, 261, 282, 282, 282, 282, 312, 312, 312, 312, 330, 330, 330, 330, 350, 350, 350, 350, 372, 372, 372, 372, 398, 398, 398, 398, 412, 412, 412, 412, 449, 449, 449, 449, 474, 474, 474, 474, 488, 488, 488, 488, 518, 518, 518, 518, 528, 528, 528, 528, 561, 561, 561, 561, 610, 610, 610, 610, 655, 655, 655, 655, 702, 702, 702, 702, 806, 806, 806, 806, 836, 836, 836, 836, 847, 847, 847, 847], "q = (1/2, 0, 1/2)": [95, 95, 96, 96, 130, 130, 144, 144, 153, 153, 154, 154, 157, 157, 175, 175, 194, 194, 194, 194, 202, 202, 229, 229, 230, 230, 245, 245, 264, 264, 266, 266, 267, 267, 279, 279, 293, 293, 296, 296, 307, 307, 311, 311, 326, 326, 342, 342, 370, 370, 379, 379, 394, 394, 408, 408, 419, 419, 427, 427, 463, 463, 467, 467, 473, 473, 478, 478, 478, 478, 504, 504, 504, 504, 536, 536, 543, 543, 551, 551, 565, 565, 565, 565, 574, 574, 628, 628, 631, 631, 643, 643, 697, 697, 705, 705, 707, 707, 783, 783, 841, 841, 852, 852, 856, 856, 859, 859], "q = (0, 0, 1/2)": [98, 98, 112, 112, 117, 117, 138, 138, 151, 151, 153, 153, 157, 157, 184, 184, 190, 190, 205, 205, 208, 208, 225, 225, 229, 229, 247, 247, 253, 253, 254, 254, 260, 260, 277, 277, 285, 285, 300, 300, 305, 305, 332, 332, 339, 339, 342, 342, 356, 356, 399, 399, 404, 404, 408, 408, 418, 418, 426, 426, 431, 431, 452, 452, 458, 458, 489, 489, 492, 492, 503, 503, 521, 521, 544, 544, 546, 546, 548, 548, 551, 551, 572, 572, 578, 578, 618, 618, 641, 641, 648, 648, 692, 692, 700, 700, 705, 705, 788, 788, 841, 841, 849, 849, 854, 854, 861, 861], "q = (0, 1/2, 1/2)": [105, 105, 110, 110, 118, 118, 136, 136, 148, 148, 154, 154, 159, 159, 186, 186, 205, 205, 205, 205, 206, 206, 223, 223, 231, 231, 232, 232, 248, 248, 252, 252, 268, 268, 277, 277, 292, 292, 312, 312, 320, 320, 328, 328, 332, 332, 334, 334, 362, 362, 375, 375, 387, 387, 393, 393, 417, 417, 434, 434, 454, 454, 456, 456, 471, 471, 484, 484, 502, 502, 502, 502, 520, 520, 534, 534, 534, 534, 554, 554, 559, 559, 559, 559, 586, 586, 619, 619, 639, 639, 650, 650, 692, 692, 697, 697, 719, 719, 775, 775, 848, 848, 851, 851, 851, 851, 860, 860], "q = (1/2, 1/2, 1/2)": [108, 108, 108, 108, 132, 132, 132, 132, 142, 142, 142, 142, 176, 176, 176, 176, 193, 193, 193, 193, 214, 214, 214, 214, 240, 240, 240, 240, 258, 258, 258, 258, 283, 283, 283, 283, 299, 299, 299, 299, 320, 320, 320, 320, 327, 327, 327, 327, 354, 354, 354, 354, 403, 403, 403, 403, 430, 430, 430, 430, 457, 457, 457, 457, 480, 480, 480, 480, 502, 502, 502, 502, 515, 515, 515, 515, 543, 543, 543, 543, 563, 563, 563, 563, 602, 602, 602, 602, 641, 641, 641, 641, 697, 697, 697, 697, 748, 748, 748, 748, 851, 851, 851, 851, 854, 854, 854, 854]}, "dispersion_cm-1": {"(ζ, 0, 0)": {"ζ = 0": [0, 0, 0, 95, 95, 113, 126, 126, 128, 136, 147, 148, 153, 156, 166, 170, 172, "…", 846, 846, 847, 848, 854], "ζ = 1/4*": [30, 35, 60, 87, 88, 111, 126, 126, 135, 135, 140, 146, 147, 155, 172, "…", 844, 847, 847, 850, 854], "ζ = 1/2": [59, 59, 66, 66, 106, 106, 130, 130, 132, 132, 141, 141, 145, 145, 176, 176, 177, 177, 200, 200, 207, 207, 220, 220, 232, 232, 239, 239, 250, 250, "…", 798, 798, 836, 836, 844, 844, 846, 846, 853, 853]}, "(0, ζ, 0)": {"ζ = 0": [0, 0, 0, 95, 95, 112, 126, 128, 133, 136, 147, 148, 153, 156, 166, 170, 172, "…", 845, 846, 846, 848, 854], "ζ = 1/4*": [35, 38, 64, 90, 96, 110, 111, 125, 134, 137, 146, 146, 156, 159, 167, "…", 846, 847, 847, 848, 849], "ζ = 1/2": [69, 69, 72, 72, 103, 103, 116, 116, 130, 130, 151, 151, 164, 164, 166, 166, 181, 181, 183, 183, 212, 212, 220, 220, 234, 234, 250, 250, 253, 253, "…", 818, 818, 840, 840, 840, 840, 847, 847, 848, 848]}, "(0, 0, ζ)": {"ζ = 0": [0, 0, 0, 95, 95, 112, 126, 126, 128, 144, 147, 148, 153, 157, 166, 170, 172, "…", 846, 846, 848, 854, 873], "ζ = 1/4*": [58, 60, 93, 104, 113, 122, 133, 133, 142, 144, 144, 152, 165, 165, 167, "…", 845, 850, 852, 861, 868], "ζ = 1/2": [98, 98, 112, 112, 117, 117, 138, 138, 151, 151, 153, 153, 157, 157, 184, 184, 190, 190, 205, 205, 208, 208, 225, 225, 229, 229, 247, 247, 253, 253, "…", 788, 788, 841, 841, 849, 849, 854, 854, 861, 861]}}, "density_of_states": {"bin_width_cm-1": 50, "percent_of_modes": [0, 3, 7, 8, 8, 9, 8, 7, 7, 8, 8, 6, 4, 4, 3, 2, 5, 3]}, "mean_frequency_cm-1": 419, "mean_frequency_by_element_cm-1": {"Al": 426, "Sn": 212, "O": 519, "F": 316}, "debye_temperature_of_the_mean_frequency_K": 804, "widest_gap_cm-1": 0, "zero_point_energy_meV_per_atom": 77.9, "vibrational_free_energy_meV_per_atom": {"50 K": 78, "100 K": 77, "200 K": 70, "298 K": 58, "600 K": -16, "1000 K": -167}, "vibrational_entropy_J_per_K_mol_atoms": {"50 K": 0.6, "100 K": 3.1, "200 K": 9.5, "298 K": 15.7, "600 K": 30.0, "1000 K": 42.0}, "isochoric_heat_capacity_J_per_K_mol_atoms": {"50 K": 1.7, "100 K": 5.8, "200 K": 13.2, "298 K": 17.6, "600 K": 22.6, "1000 K": 24.0}, "isochoric_specific_heat_at_298_K_J_per_g_K": 0.578, "mean_on_site_force_constant_N_per_m": {"Al": 326, "Sn": 519, "O": 302, "F": 131}, "rms_displacement_along_one_axis_at_298_K_Å": {"Al": 0.065, "Sn": 0.062, "O": 0.075, "F": 0.09}, "rms_displacement_along_one_axis_at_0_K_Å": {"Al": 0.043, "Sn": 0.031, "O": 0.052, "F": 0.059}, "rms_displacement_by_axis_at_298_K_Å": {"Al": {"a": 0.064, "b": 0.062, "c": 0.068}, "Sn": {"a": 0.062, "b": 0.063, "c": 0.062}, "O": {"a": 0.076, "b": 0.07, "c": 0.08}, "F": {"a": 0.089, "b": 0.088, "c": 0.093}}}, "structure": {"cell": {"a": 9.38, "b": 8.683, "c": 4.948}, "sites": [["Al", "8d", 0.1293, 0.0812, 0.0737], ["Sn", "4c", 0.4385, 0.25, 0.9156], ["O", "4c", 0.0401, 0.25, 0.2464], ["O", "4c", 0.2309, 0.25, 0.9363], ["O", "8d", 0.0089, 0.5708, 0.2042], ["F", "8d", 0.2464, 0.5492, 0.8643]], "relaxed_in": "r²SCAN", "starting_structure": "a calculated one from the Open Quantum Materials Database"}, "ground_state": {"method": "r²SCAN", "program": "dft", "energy_above_hull_meV_per_atom": 72, "magnetic_order": "none"}, "notes_on_the_results": {"notes": ["The zone's boundary is listed only where a wave doubles the cell. The softest mode there has 45% of its kinetic energy on Sn, 20% on O, 18% on Al and 17% on F, and moves the atoms mostly along c.", "The spectrum has no gap wider than 6 cm⁻¹."]}, "run_times": {"this_property": ["r²SCAN single point (36 atoms, 32 k-points): 20 s on 4 vCPUs (AMD EPYC).", "r²SCAN single point, 132 runs: from 9 s (36 atoms, 32 k-points) to 36 s (72 atoms, 16 k-points) on 16 vCPUs, summing to 43 min.", "r²SCAN DFPT permittivity and Born charges with their ground state (36 atoms, 24 k-points, further k-points of its own for the field's response): 23 s on 16 vCPUs (AMD EPYC).", "phonopy, phonon spectrum and thermal properties from given force constants (36 atoms): 7 s on 4 vCPUs (AMD EPYC).", "phonopy, phonon density of states from given force constants (36 atoms): 3 s on 4 vCPUs (AMD EPYC).", "phonopy, phonon dispersion from given force constants (36 atoms): 2 s on 4 vCPUs (AMD EPYC).", "Together these used 11 vCPU-hours."]}}